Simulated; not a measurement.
{"formula": "CoRh4Ir5", "space_group": "P4/mmm", "property": "Mössbauer parameters", "of": {"nucleus": "193Ir"}, "method": {"name": "r²SCAN", "program": "dft", "known_error": "These runs use the DFT code's usual PAW data, as the ground state did."}, "notes": ["The hyperfine field rests on the calculated magnetic order, leaves out its orbital and dipolar parts, which can be as large, and isn't given as a value. It has hardly been tested at this nucleus, and may be several times off.", "Spin–orbit coupling is left out, which can move the gradients at and beside Ir. In our tests it moved some heavy elements' by next to nothing, and Bi's in Bi₂Se₃ by over half.", "The gradients are those of the magnetic state, whose order, uneven filling of the orbitals or slight distortion can give a site a gradient or an asymmetry that the structure's symmetry forbids.", "The remaining notes are on the crystal's structure and ground state.", "r²SCAN puts the magnetic metals Cr, Fe and Co too low in energy beside many of their compounds, so one that has been made can seem unstable, most of all where that element is among its competing phases.", "r²SCAN can give a metal moments that are too large, or that the real one lacks, and can choose the wrong order."], "structure": {"cell": {"a": 2.694, "c": 18.861}, "sites": [["Co", "1a", 0, 0, 0], ["Rh", "2g", 0, 0, 0.1953], ["Rh", "2g", 0, 0, 0.3983], ["Ir", "1d", 0.5, 0.5, 0.5], ["Ir", "2h", 0.5, 0.5, 0.0929], ["Ir", "2h", 0.5, 0.5, 0.2963]], "relaxed_in": "r²SCAN", "starting_structure": "a calculated one from the Alexandria database"}, "values": {"sites": {"Ir1": {"isomer_shift_mm_per_s": 0.47, "quadrupole_splitting_mm_per_s": 0.32, "Vzz_1e21_V_per_m2": 2.04, "asymmetry": 0, "Vzz_axis": "along c", "contact_hyperfine_field_T": null}, "Ir2": {"isomer_shift_mm_per_s": 0.49, "quadrupole_splitting_mm_per_s": 0.89, "Vzz_1e21_V_per_m2": 5.79, "asymmetry": 0, "Vzz_axis": "along c", "contact_hyperfine_field_T": null}, "Ir3": {"isomer_shift_mm_per_s": 0.49, "quadrupole_splitting_mm_per_s": 0.31, "Vzz_1e21_V_per_m2": 2.02, "asymmetry": 0, "Vzz_axis": "along c", "contact_hyperfine_field_T": null}}, "mean_isomer_shift_mm_per_s": 0.48}, "ground_state": {"method": "r²SCAN", "program": "dft", "energy_above_hull_meV_per_atom": 30, "magnetic_order": "antiferromagnetic"}, "notes_on_the_results": {"notes": ["The parameters are for atoms at rest. Velocities are for the γ ray of 73 keV. The splitting has the sign of eQVzz, for the ground level's tabulated quadrupole moment Q of +751 mb (Stone, IAEA, INDC(NDS)-0833, 2021). A site's number counts its element's sites in the structure's order.", "At Ir1 the calculation gives a contact hyperfine field of zero.", "At Ir2 the calculation gives a contact hyperfine field of size 45.5 T.", "At Ir3 the calculation gives a contact hyperfine field of size 1.1 T.", "By Löwdin's projections in the DFT code, Ir1's d orbitals hold 7.85 electrons, and dxy + dx²−y² − (dxz + dyz)/2 − dz² is −0.03, with z along the axis of Vzz; Ir2's d orbitals hold 7.93 electrons, and dxy + dx²−y² − (dxz + dyz)/2 − dz² is −0.07, with z along the axis of Vzz; Ir3's d orbitals hold 7.84 electrons, and dxy + dx²−y² − (dxz + dyz)/2 − dz² is −0.02, with z along the axis of Vzz. These counts move charge from anions to cations, so they compare only between sites with like neighbours, and to about 0.03 electron. A positive imbalance makes Vzz more positive, but uneven p orbitals, which aren't counted, often outweigh it.", "The isomer shift is against Ir metal, from the density at the nucleus by a straight line that is fitted to the measured shifts of 7 sites. So few sites make the known error itself unsure, and five of them are complex ions, which we calculated in salts of our own choice."]}, "run_times": {"this_property": ["r²SCAN single point with electric field gradients (20 atoms, 676 k-points, spin-polarised): 2.6 min on 16 vCPUs (Intel Xeon).", "r²SCAN single point with electric field gradients on a coarser k-mesh as a check (20 atoms, 324 k-points, spin-polarised): 3.4 min on 4 vCPUs (Intel Xeon).", "r²SCAN single point (20 atoms, 338 k-points, spin-polarised): 83 s on 16 vCPUs (AMD EPYC).", "Together these used 78 vCPU-minutes."]}}